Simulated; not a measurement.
{"formula": "VO2F", "space_group": "Pnma", "property": "Seebeck coefficient against doping and temperature", "of": {"carriers": "holes"}, "method": {"name": "Boltzmann equation at a constant relaxation time, on r²SCAN's bands with spin–orbit coupling and without rVV10", "program": "The DFT code and BoltzTraP2 26.3.1", "known_error": "In our only tests with gaps over 1 eV in r²SCAN, on three oxides and TiCoSb, whose gaps reach 2.2 eV, it fell short of all 14 measured coefficients, typically by a third. Our checks add no k-points between the lines that a note describes, so a value can occasionally be off by several times what they show, above all where many bands cross near an edge, as in a supercell."}, "notes": ["Each mass is that of one parabolic band with as many holes and the same conductivity or Seebeck coefficient.", "While one sign of carrier conducts, the coefficient depends on how the relaxation time changes with energy, and not on its length. The second set of values has scattering in proportion to the density of states, which in doped crystals missed measurements by more, nearly always falling short, and sometimes had the wrong sign.", "Doping only moves the Fermi level in the static crystal's bands, which is crude at 10²¹ per cm³. Phonon drag and polarons are left out, and whether the crystal can be so doped or so heated isn't calculated.", "The remaining notes are on the crystal's structure and ground state.", "In our tests on thirteen oxides of pentavalent V, the gap in r²SCAN was from 13% narrower than the measured one to 30% wider, and more often wider."], "caution": "Some of these results are doubtful; see the notes after them.", "values": {"net_doping_per_cm3": [1e+18, 1e+19, 1e+20, 1e+21], "seebeck_coefficient_microvolt_per_K": {"300 K": [716, 518, 320, 129], "600 K": [780, 582, 384, 187], "900 K": [817, 618, 420, 223]}, "seebeck_coefficient_with_scattering_by_density_of_states_microvolt_per_K": {"300 K": [698, 499, 302, 116], "600 K": [758, 560, 362, 164], "900 K": [789, 591, 392, 193]}, "seebeck_coefficient_by_axis_microvolt_per_K": {"a": {"300 K": [624, 425, 227, 36], "600 K": [698, 500, 303, 120], "900 K": [785, 586, 390, null]}, "b": {"300 K": [735, 536, 337, 137], "600 K": [782, 583, 384, 182], "900 K": [808, 610, 411, 211]}, "c": {"300 K": [712, 513, 316, 127], "600 K": [780, 582, 384, 189], "900 K": [820, 622, 424, 228]}}, "conductivity_over_relaxation_time_1e18_per_ohm_m_s": {"300 K": [0.011, 0.11, 1.1, 11], "600 K": [0.01, 0.1, 1.0, 10], "900 K": [0.0095, 0.095, 0.95, 9.2]}, "conductivity_over_relaxation_time_by_axis_1e18_per_ohm_m_s": {"a": {"300 K": [0.0004, 0.004, 0.037, 0.17], "600 K": [0.00019, 0.0019, 0.018, 0.12], "900 K": [0.00013, 0.0013, 0.013, null]}, "b": {"300 K": [0.0082, 0.082, 0.83, 9.2], "600 K": [0.0085, 0.085, 0.85, 8.5], "900 K": [0.0077, 0.077, 0.76, 7.4]}, "c": {"300 K": [0.024, 0.24, 2.4, 23], "600 K": [0.023, 0.23, 2.2, 22], "900 K": [0.021, 0.21, 2.1, 20]}}, "fermi_level_below_the_valence_band_top_eV": {"300 K": [-0.16, -0.1, -0.03, 0.05], "600 K": [-0.36, -0.24, -0.12, 0.02], "900 K": [-0.58, -0.4, -0.22, -0.02]}, "conductivity_mass_in_electron_masses": {"300 K": [2.6, 2.6, 2.6, 2.6], "600 K": [2.7, 2.7, 2.7, 2.8], "900 K": [3.0, 3.0, 3.0, 3.1]}, "seebeck_mass_in_electron_masses": {"300 K": [5.6, 5.6, 5.5, 5.0], "600 K": [4.6, 4.6, 4.6, 4.3], "900 K": [4.1, 4.1, 4.1, 3.9]}, "highest_power_factor_over_relaxation_time_1e10_W_per_m_K2_s": {"300 K": 19, "600 K": 36, "900 K": 46}, "doping_at_that_power_factor_per_cm3": {"300 K": 7e+20, "600 K": 1e+21, "900 K": 1e+21}, "seebeck_coefficient_at_that_power_factor_microvolt_per_K": {"300 K": 163, "600 K": 187, "900 K": 223}, "gap_of_these_bands_eV": 2.75}, "structure": {"cell": {"a": 12.562, "b": 3.554, "c": 4.208}, "sites": [["V", "4c", 0.0924, 0.25, 0.1109], ["O", "4c", 0.0927, 0.25, 0.484], ["O", "4c", 0.4373, 0.25, 0.5027], ["F", "4c", 0.2253, 0.25, 0.0048]], "relaxed_in": "r²SCAN+rVV10", "starting_structure": "a calculated one from the Materials Project"}, "ground_state": {"method": "r²SCAN+rVV10", "program": "dft", "energy_above_hull_meV_per_atom": 8, "magnetic_order": "none"}, "notes_on_the_results": {"notes": ["The bands have a gap of 2.75 eV, against a gap of 2.75 eV without spin–orbit coupling.", "The sums count the calculated bands' states within 1.2 eV of the band edges, with BoltzTraP2's limit on the Fermi function's argument (fd._FD_XMAX) set to 60. For the second set, our script finds the mean squared velocity at each energy in bins of 0.005 meV, on up to eight randomly shifted k-meshes.", "BoltzTraP2 interpolated the bands from 513 k-points that symmetry leaves distinct, and misses further points near the edges by about 1 meV. The crystal's lattice planes lie up to 12.6 Å apart, so each k-point near a band edge was put on a line of 16 across the zone, at right angles to those planes. As a check, the sums were repeated with lines of half as many, and with a Fourier series that is smoother from one line to the next, each time with other random shifts. That changes the given tables of Seebeck coefficients and conductivities by 5% or less, with a coefficient's size taken as at least 86 μV/K and at most 500. Any that it changes by over 5%, or doesn't give, is null, as is an axis's coefficient wherever its conductivity is. So is any mass or power factor that rests on one, or itself changes by over 10%, or whose best doping isn't settled.", "The values without an axis are for grains of all orientations side by side. It can conduct under 5% as well along a as it does at best, so the coefficient there is of little use.", "The highest power factor is sought among the dopings of 10¹⁷ to 10²¹ per cm³ that give the coefficient the carriers' own sign, and leave the Fermi level within 0.5 eV of the gap. At 600 and 900 K it is still rising at one of those limits.", "The remaining notes are on the crystal's structure and ground state.", "Another structure of this formula, one from the Materials Project in space group Cc, lies 8 meV per atom below the crystal."]}, "run_times": {"this_property": ["r²SCAN single point, 2 runs (16 atoms): 8 s (48 k-points) and 17 s (224 k-points) on 4 vCPUs (AMD EPYC).", "r²SCAN single point with band energies (16 atoms, 48 k-points, bands at 97 k-points): 8 s on 16 vCPUs (AMD EPYC).", "r²SCAN single point with band energies, 2 runs (16 atoms, 48 k-points): 9 s (bands at 13 k-points) and 13 s (bands at 29 k-points) on 4 vCPUs (AMD EPYC).", "r²SCAN+SOC single point with band energies, 2 runs (16 atoms, 48 k-points): 29 s (bands at 56 k-points) and 47 s (bands at 93 k-points) on 16 vCPUs (Intel Xeon).", "r²SCAN+SOC single point with band energies, 2 runs (16 atoms, 48 k-points, bands at 205 k-points): 54 to 96 s each on 16 vCPUs (Intel Xeon).", "BoltzTraP2, band interpolation and Boltzmann transport, 3 runs (16 atoms, 18 bands): from 35 s (285 irreducible k-points) to 51 s (513 irreducible k-points) on 4 vCPUs (AMD EPYC), summing to 2.2 min.", "Together these used 74 vCPU-minutes."]}}